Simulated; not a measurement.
{"formula": "KMgF3", "space_group": "Pm-3m", "property": "point defect", "of": {"defect": "K on Mg's site"}, "method": {"name": "HSE06 supercell at one k-point, with the atoms held where r²SCAN left them after a search in PBEsol, and corrected for its size", "program": "VASP 6.6.1, with our DFT code for the band gap and the permittivities, and pydefect 0.10.1 for the correction", "known_error": "This sort of defect wasn't checked systematically, but donors' levels deeper than 0.1 eV were 0.3 eV from measured ones on average, and anion vacancies' 0.5 eV; it binds localised holes less deeply than our study in r²SCAN, by up to 2 eV in the widest gaps."}, "notes": ["Charges from +1 to −1 were calculated, in a supercell of 60 atoms whose images lie 9.8 Å apart. There, at one mean-value k-point, away from Γ, VASP relaxed eight defect structures with PBEsol, and then, with r²SCAN, the best at each charge that the defect held. A relaxation stops, often at its first step in the second functional, once it is predicted to gain under 4 meV more in the first or 8 meV in the second, and that gain is counted. One that runs out of steps may have up to 50 meV left. The size correction (after Kumagai and Oba) uses a static permittivity of 6.2.", "Only the nearest neighbours are listed, so longer bonds may be left out.", "The remaining notes are on the crystal's structure and ground state.", "The gap of a halide in r²SCAN is typically 25 to 35% too narrow, by our tests."], "caution": "Some of these results are doubtful; see the notes after them.", "values": {"host_band_gap_eV": 9.61, "stable_charges": [0, -1], "further_charges_may_be_stable": true, "transition_levels": [{"charges": "0/-1", "above_valence_band_eV": 1.38, "below_conduction_band_eV": 8.23}]}, "structure": {"cell": {"a": 3.981}, "sites": [["K", "1a", 0, 0, 0], ["Mg", "1b", 0.5, 0.5, 0.5], ["F", "3c", 0, 0.5, 0.5]], "relaxed_in": "r²SCAN", "starting_structure": "a measured one from the Crystallography Open Database"}, "ground_state": {"method": "r²SCAN", "program": "our DFT code", "energy_above_hull_meV_per_atom": 0, "magnetic_order": "none"}, "notes_on_the_results": {"notes": ["VASP then ran HSE06 on two of the defect's structures and on the perfect cell, with the atoms held. Those are the states that were stable in r²SCAN or might become so, and the hybrid hasn't tested any other charge. The valence-band top is the perfect cell's highest level, moved by r²SCAN's step from its k-point to the true top, and the gap of 9.6 eV is HSE06's by our DFT code.", "As the Fermi level rises through the gap, the defect's charge goes from 0 to −1. (0/−1) lies 1.38 eV above the valence-band top and 8.23 eV below the conduction-band bottom. No positive state was found to be stable in the gap (but no starting structure put a second hole into the first one's distortion).", "Counting from the valence-band top, the study from r²SCAN's energies, in the same gap, has (0/−1) at 3.09 eV. That study's energy at a charge of 0 isn't plain r²SCAN's, whose self-interaction tends to spread a carrier. The trapped hole's energy is taken from its orbital, as calculated in the same structure without that carrier.", "At a charge of −1, it has 6 F at 2.32 Å, where Mg had 6 F at 1.99 Å. At a charge of 0, with one unpaired electron and 93% of the atoms' spin on two F, it has 6 F at 2.32 to 2.55 Å, where Mg had 6 F at 1.99 Å, and lies 0.5 Å off the site, and one F atom has moved 1.2 Å away from the defect's site.", "With self-interaction taken out, the study in r²SCAN traps a hole 3.09 eV from the valence-band top, at a charge of 0. Methods can differ by half an eV or more on such a carrier, even on one structure.", "HSE06 often makes so wide a gap too narrow, by a few tenths of an eV or, in the widest, by over 2 eV, so levels may lie further from one edge or both than is given, and one just inside the true gap may be missed."]}, "run_times": {"this_property": ["Our DFT code, r²SCAN single point (5 atoms, 128 k-points): 5 s on 4 vCPUs (AMD EPYC).", "Our DFT code, HSE06 single point with band energies (5 atoms, 5×5×5 k-mesh, bands at 1 k-point): 14 s on 16 vCPUs (AMD EPYC).", "Our DFT code, r²SCAN single point with band energies (5 atoms, 250 k-points, bands at 4 k-points): 5 s on 4 vCPUs (AMD EPYC).", "Our DFT code, r²SCAN DFPT Γ-point phonons, permittivity and Born charges with their ground state (5 atoms, 128 k-points, further k-points of its own for the field's response): 13 s on 4 vCPUs (AMD EPYC).", "pydefect, finite-size charge corrections, 13 runs: 2 to 3 s each on 4 vCPUs (AMD EPYC), summing to 31 s.", "Its runs, timed or not, include those on the perfect crystal, and the semilocal search for the defect's structures."]}}